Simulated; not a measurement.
{"formula": "CuMoO4", "space_group": "P-1", "property": "electronic permittivity and Born charges", "method": {"name": "HSE06 perturbation theory, with the ions held, on the structure from r²SCAN, in its magnetic order", "program": "dft", "known_error": "In our tests of HSE06 on 15 magnetic insulators, beside four in which it gave no value or didn't finish, the electronic permittivity was typically 6% from the measured one, and no crystal's mean error was much over 10%, except in two compounds of Eu, whose values were 20 and 51% too high."}, "notes": ["The indices and the reflectance, at normal incidence, hold well below the gap and above the vibrations, and the polarisability is by Clausius and Mossotti's relation. A single permittivity is a mean over directions, and the single index and the reflectance follow from the mean electronic permittivity. The principal indices are listed lowest first, and the birefringence is their spread.", "Tensors have x along a and y in the plane of a and b, and a Born tensor is that of the atom at its site's listed position, with a row for each direction of the field. An element's sites are numbered in the structure's order.", "The structure's stability wasn't tested in HSE06.", "The remaining notes are on the crystal's structure and ground state.", "A non-collinear magnetic order, of which none was calculated, may be lower.", "r²SCAN can choose the wrong magnetic order, or give one to a crystal that really has none."], "caution": "Some of these results are doubtful; see the notes after them.", "values": {"electronic_permittivity": 5.26, "refractive_index": 2.29, "principal_refractive_indices": [2.12, 2.345, 2.403], "birefringence": 0.283, "reflectance_below_the_gap": 0.154, "electronic_polarisability_Å3_per_formula_unit": 9.35, "electronic_permittivity_tensor": [[5.02, -0.32, -0.5], [-0.32, 5.61, -0.11], [-0.5, -0.11, 5.14]], "born_charges_e": [{"site": "Cu", "mean": 2.59, "tensor": [[2.87, -0.27, -0.43], [-0.27, 2.39, -0.16], [-0.37, -0.4, 2.52]]}, {"site": "Mo", "mean": 6.15, "tensor": [[4.99, -0.39, -0.52], [-0.48, 7.33, -0.27], [-0.42, 0.38, 6.14]]}, {"site": "O1", "mean": -2.35, "tensor": [[-2.48, 0.94, 1.51], [1.07, -1.88, -0.64], [1.59, -0.75, -2.68]]}, {"site": "O2", "mean": -2.07, "tensor": [[-2.26, 1.2, -1.24], [1.26, -2.01, 0.79], [-1.26, 0.84, -1.95]]}, {"site": "O3", "mean": -1.96, "tensor": [[-1.34, -0.61, 0.08], [-0.75, -3.06, 1.11], [0.09, 0.73, -1.47]]}, {"site": "O4", "mean": -2.37, "tensor": [[-1.78, -0.86, 0.59], [-0.83, -2.76, -0.82], [0.35, -0.81, -2.56]]}]}, "structure": {"cell": {"a": 4.743, "b": 4.86, "c": 5.881, "alpha": 88.53, "beta": 80.57, "gamma": 86.95}, "sites": [["Cu", "2i", 0.011, 0.2476, 0.3465], ["Mo", "2i", 0.464, 0.2565, 0.8247], ["O", "2i", 0.2337, 0.9027, 0.3795], ["O", "2i", 0.2482, 0.4317, 0.6466], ["O", "2i", 0.2807, 0.9543, 0.9085], ["O", "2i", 0.2885, 0.4261, 0.1225]], "relaxed_in": "r²SCAN", "starting_structure": "a measured one from the Crystallography Open Database"}, "ground_state": {"method": "r²SCAN", "program": "dft", "energy_above_hull_meV_per_atom": 0, "magnetic_order": "antiferromagnetic"}, "notes_on_the_results": {"notes": ["Where the gap without exact exchange is narrow or closed, as it is here, HSE06's electronic permittivity can be far off.", "The remaining notes are on the crystal's structure and ground state.", "Without a U, the gap in r²SCAN of a compound with moments on an open d shell can be several times too narrow."]}, "run_times": {"this_property": ["HSE06 single point (24 atoms, 36 k-points, spin-polarised): 5.0 min on 16 vCPUs (AMD EPYC).", "HSE06 DFPT permittivity and Born charges with their ground state (24 atoms, 36 k-points, spin-polarised): 61 min on 16 vCPUs (Intel Xeon).", "Together these used 18 vCPU-hours."]}}